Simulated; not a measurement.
{"formula": "Cu4MnTe4", "space_group": "I-42m", "property": "magnetic ground state among collinear orders", "method": {"name": "r²SCAN", "program": "dft", "known_error": "On metals of V to Ni other than oxides and halides in our tests, it told rightly whether a magnet has a net moment or is an antiferromagnet in 82 of 96, made strong magnets' net moments 14% too large on average, and gave moments to 13 of 22 that have no magnetic order. Its competing phases and elements may have used any of our builds. Put on one zero, their energies agreed within 0.13 meV per atom in nine of ten, but about one magnetic run in fifty ended in another state."}, "notes": ["The moments are spins alone, and a site's is that within a sphere whose radius is about 0.4 of its atom's shortest bond.", "A label such as Cu1 counts that element's sites, in the structure's order.", "The values with spin–orbit coupling rest on a further run, with no atom moved and the spins started along c. All the others leave it out.", "The polarisation is averaged over about 0.1 eV.", "Moments that are too large can reverse the polarisation's sign, as they do in iron.", "In our tests r²SCAN made most magnetic metals' net moments too large, a few by over half. A weak moment can be several times too large, and even a large one may not be real."], "caution": "Some of these results are doubtful; see the notes after them.", "values": {"magnetic_order": "ferromagnetic", "kind_of_order_is_decided_in_this_method": true, "net_moment_μB_per_formula_unit": 3.64, "magnetisation_T": 0.2, "site_moments_μB": {"Cu1": -0.06, "Cu2": -0.05, "Mn": 4.02, "Te": -0.05}, "spin_polarisation_at_fermi_level_percent": 31, "with_spin_orbit": {"sizes_of_spin_moments_μB": {"Mn": 4.03}, "net_spin_moment_μB_per_formula_unit": 3.67}, "without_it_on_the_same_k_points": {"sizes_of_spin_moments_μB": {"Mn": 4.04}, "net_spin_moment_μB_per_formula_unit": 3.77}, "list_of_orders": [{"order": "parallel spins", "energy_meV_per_magnetic_atom": 0}, {"order": "spins opposed in 1/4 of the Mn–Mn pairs at 5.93 Å and 1/4 at 7.31 Å", "energy_meV_per_magnetic_atom": 21}, {"order": "spins opposed in all of the Mn–Mn pairs at 5.93 Å and half at 7.31 Å", "energy_meV_per_magnetic_atom": 34}, {"order": "spins opposed in none of the Mn–Mn pairs at 5.93 Å and all at 7.31 Å", "energy_meV_per_magnetic_atom": 37}]}, "structure": {"cell": {"a": 5.926, "c": 11.984}, "sites": [["Cu", "4c", 0, 0.5, 0], ["Cu", "4e", 0, 0, 0.2316], ["Mn", "2a", 0, 0, 0], ["Te", "8i", 0.2357, 0.2357, 0.3728]], "relaxed_in": "r²SCAN", "starting_structure": "a calculated one from the Alexandria database"}, "ground_state": {"method": "r²SCAN", "program": "dft", "energy_above_hull_meV_per_atom": 19}, "notes_on_the_results": {"notes": ["By their coarse meshes of k-points, the list's energies can be several meV off.", "This is the lowest state found from seven collinear starts. The list's distances and energies, per Mn, are from rougher runs with fewer k-points, on the structure relaxed from parallel spins. With the two compared states relaxed and with the full k-points, the best other state of short period (spins opposed in all of the pairs at 5.93 Å and half at 7.31 Å) lies 34 meV per Mn higher. An order that turns over less often, as with two layers up and two down, or unevenly, as with one spin in four, lies closer to parallel spins, at +23 meV per Mn with the full k-points, but isn't counted as the best other state. The list leaves out further states, from +60 up."]}}